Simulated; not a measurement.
{"subject": "Diffusion of one Mg adatom at an A step (with a square microfacet) of Ir(111)", "series": ["Adatoms at an A step (with a square microfacet) of Ir(111), in which the adatom changes", "Mg adatoms at an A step (with a square microfacet) of metals' close-packed faces, in which the substrate's metal changes"], "substrate": "The cell has Ir₈₀ and one adatom, in 10.84 × 11.18 Å at 90°, and is 24.3 Å high. It was cut from the fcc crystal (a = 3.834 Å in r²SCAN+rVV10), with close-packed rows along x, and its lowest 40 atoms are held. The slab is the vicinal (3 2 2) face, whose straight steps have no kinks and lie only four or five rows apart. The clean slab was relaxed in each semilocal method, also from one random shake, which found nothing lower by over 0.02 eV. No other reconstruction was tried, whatever the real face does.", "method": {"r²SCAN+rVV10": "Plane-wave PAW in the DFT code, with a cutoff of 570 eV (the middle of a smooth one), 3 × 3 k-points centred on Γ, Gaussian smearing of 0.15 eV extrapolated to zero, and a dipole correction. Sites and saddles were run without spin, unless a test of each found a lower magnetic state. Each site and saddle is converged to 0.03 eV/Å on DFT's own forces, and each saddle's DFT curvature along its path is negative or nearly zero, unless a doubt says otherwise. Forces had an SCF tolerance of 1e-6 eV an atom, which is looser than the default. Each energy had the default, and the program's search for lower electronic states.", "PBEsol": "Converged in the same way at its own lattice constant (-0.1%), with a cutoff of 420 eV. Its points began at r²SCAN+rVV10's, and it had no search of its own for other sites or paths.", "RPBE": "Converged in the same way at its own lattice constant (+1.4%), with a cutoff of 420 eV. Its points began at r²SCAN+rVV10's, and it had no search of its own for other sites or paths.", "search": "The learned potential PET-MAD-S v1.6.0 and then PET-OMAD-S v1.0.0, corrected to this case's 27 r²SCAN+rVV10 points, proposed the structures. From 18 unlike places it found 5 sites and traced 4 paths between sites, and 2 exchanges with one surface atom, of which DFT followed the lowest if it came within about 0.6 eV of the hops. Every energy here is DFT's, but which sites a saddle joins, and the stability of each point in other directions, rest on that corrected potential. An exchange that DFT didn't follow can still end far below the adatom's lowest site.", "left_out": "The energies have no zero-point or thermal part, and no spin–orbit coupling. The cell is neutral, and the surface has no defects but those named."}, "known_errors": ["Against 5 measured barriers along steps, r²SCAN+rVV10's median error is 35% (0.27 eV), and against 10 measured Ehrlich–Schwoebel barriers it is 0.15 eV (120% of their mean size), with 0.68 eV the worst. PBEsol's are 39% and 136%, and RPBE's 30% and 98%. Always guessing the median measured value would err by 18% and 0.05 eV (44%), so both miss our marks. It was noticed afterwards that one measured descent probably counts from a trap at the step's brink. Counted so, r²SCAN+rVV10's median error falls to 0.10 eV (85%), which still misses. Real steps have kinks, at which descent can be easier. On flat faces, mostly of metals, r²SCAN+rVV10's barriers have a median error of 26% against 87 measurements, which misses our mark of 20%.", "Against 26 measured adsorption energies of metal atoms, nearly all on metals, r²SCAN+rVV10's median error is 26% (0.53 eV; always guessing the measured median gives 15%), and it binds too strongly in 21. That misses our mark of 10%.", "A harder search from other starts, begun on another potential, was made for 7 random cases of this sort (1 slower one had not ended, and may do worse). It changed none of 27 barriers by over 0.03 eV, and 1 more had a value in only one of the searches. Rearranged structures are only met by chance, and it met one over 0.1 eV below the usual search's lowest in none of those cases.", "In 4 random cases at steps, one more layer with a finer k-mesh and more vacuum changed barriers by a mean of 0.02 eV (4% of their mean size) and at most 0.05 eV, and adsorption energies by a mean of 0.01 eV (1% or less of their mean size) and at most 0.01 eV. It changed one case's Ehrlich–Schwoebel barriers by more, from +0.09 to -0.06 eV by a hop, and from -0.07 to -0.16 by exchange. Wider terraces weren't tried. "], "meanings": "An adsorption energy is from the clean slab and the free atom, and is negative where the atom binds. The terrace's hop runs along the step, between the first and second rows behind the edge's own. A barrier for descending counts from the lowest site at the brink, or from the terrace's if the brink has none. An Ehrlich–Schwoebel barrier is the descent's saddle less that of the terrace's hop. In an exchange the adatom takes the place of an atom of the edge, and pushes it out to the step's foot. Exchange on the terrace and along the foot isn't covered, though on some (100) faces it is the terrace's easier move.", "energies_eV": {"barrier for hopping on the terrace": {"r²SCAN+rVV10": 0.122, "PBEsol": 0.111, "RPBE": 0.107}, "barrier for hopping along the step's foot": {"r²SCAN+rVV10": 0.44, "PBEsol": 0.42, "RPBE": 0.411}, "barrier for descending by a hop": {"r²SCAN+rVV10": 0.188, "PBEsol": 0.186, "RPBE": 0.153}, "Ehrlich–Schwoebel barrier, by a hop": {"r²SCAN+rVV10": 0.217, "PBEsol": 0.182, "RPBE": 0.145}, "energy at the step's foot, from the terrace": {"r²SCAN+rVV10": -1.141, "PBEsol": -1.111, "RPBE": -1.007}, "adsorption energy at the step's foot": {"r²SCAN+rVV10": -4.187, "PBEsol": -3.956, "RPBE": -3.249}}, "agreement_between_methods": ["The barrier for hopping along the step's foot spans 0.029 eV among these 3 methods, or 7% of their mean size.", "The adsorption energy at the step's foot spans 0.938 eV among these 3 methods, or 25% of their mean size.", "They agree on the sign of each energy that more than one of them gives."], "rates_per_second": {"about": "At 25, 100, 250 and 400 °C, for crossing one copy of that saddle from the site that its barrier counts from, by transition-state theory with no tunnelling or recrossing. Every method takes r²SCAN+rVV10's prefactors, which treat the adatom alone, on a held slab, as a quantum harmonic oscillator. The prefactors haven't been checked against measurements, and an error of 0.1 eV in a barrier changes a rate 49-fold at 25 °C and 5.6-fold at 400 °C.", "hopping on the terrace": {"prefactor": "3.0e12, 3.0e12, 3.0e12, 3.0e12 (from vibrations of 4.0, 4.1 and 9.4 THz at the site, and 5.4 and 9.4 THz across the saddle)", "note": "The barrier is under 3 kT from 250 °C in r²SCAN+rVV10, PBEsol and RPBE. The motion is then no longer by separate hops, and the rate is only a scale.", "r²SCAN+rVV10": "2.6e10, 6.8e10, 2.0e11, 3.7e11", "PBEsol": "4.0e10, 9.5e10, 2.6e11, 4.4e11", "RPBE": "4.7e10, 1.1e11, 2.8e11, 4.8e11", "fastest_over_slowest": "1.8, 1.6, 1.4, 1.3"}, "hopping along the step's foot": {"prefactor": "6.0e12, 6.0e12, 5.9e12, 5.9e12 (from vibrations of 4.8, 5.9 and 8.3 THz at the site, and 4.4 and 9.2 THz across the saddle)", "r²SCAN+rVV10": "2.2e5, 6.8e6, 3.4e8, 3.0e9", "PBEsol": "4.8e5, 1.3e7, 5.3e8, 4.2e9", "RPBE": "6.8e5, 1.7e7, 6.5e8, 4.9e9", "fastest_over_slowest": "3.1, 2.5, 1.9, 1.6"}, "descending by a hop": {"prefactor": "2.9e12, 2.9e12, 2.8e12, 2.8e12 (from vibrations of 3.4, 3.9 and 9.1 THz at the site, and 4.8 and 8.8 THz across the saddle)", "note": "The barrier is under 3 kT from 400 °C in RPBE. The motion is then no longer by separate hops, and the rate is only a scale.", "r²SCAN+rVV10": "1.9e9, 8.3e9, 4.4e10, 1.1e11", "PBEsol": "2.1e9, 8.8e9, 4.6e10, 1.2e11", "RPBE": "7.4e9, 2.5e10, 9.6e10, 2.0e11", "fastest_over_slowest": "3.9, 3, 2.2, 1.8"}}, "sites_and_saddles_in_r²SCAN+rVV10": {"terrace site": {"nearest_neighbours_A": "1 Ir at 2.60, 2 Ir at 2.61", "distance_beyond_the_edge's_row_A": -3.0, "height_over_the_edge's_row_A": 2.11, "most_displaced_atom_of_the_slab": "Ir, by 0.07 Å", "adatom's_Bader_charge_e": 1.41, "adatom's_Hirshfeld_moment_muB": 0.0, "change_in_the_work_function_eV": -0.98, "atoms_around_the_adatom_A": "Mg 0.00 0.00 0.00; Ir -1.41 -1.18 -1.85; Ir 1.41 -1.18 -1.85; Ir 0.00 1.19 -2.32; Ir 0.00 -3.37 -1.47; Ir -2.72 1.14 -2.33; Ir 2.72 1.14 -2.33"}, "saddle on the terrace": {"energy_over_the_terrace_site_eV": 0.122, "nearest_neighbours_A": "2 Ir at 2.53", "distance_beyond_the_edge's_row_A": -3.42, "height_over_the_edge's_row_A": 2.16, "most_displaced_atom_of_the_slab": "Ir, by 0.08 Å", "adatom's_Bader_charge_e": 1.39, "adatom's_Hirshfeld_moment_muB": 0.0, "change_in_the_work_function_eV": -1.0, "adatom's_rough_share_of_the_motion_along_the_path": 0.98, "atoms_around_the_adatom_A": "Mg 0.00 0.00 0.00; Ir 0.67 -1.63 -1.81; Ir -0.76 0.77 -2.29; Ir 1.98 0.71 -2.26; Ir -2.09 -1.57 -1.81; Ir -0.74 -3.80 -1.43; Ir 3.35 -1.57 -1.84; Ir 0.63 3.04 -2.76"}, "site at the brink": {"energy_over_the_terrace_site_eV": 0.151, "nearest_neighbours_A": "1 Ir at 2.60, 2 Ir at 2.64", "distance_beyond_the_edge's_row_A": -0.71, "height_over_the_edge's_row_A": 2.13, "most_displaced_atom_of_the_slab": "Ir, by 0.06 Å", "adatom's_Bader_charge_e": 1.34, "adatom's_Hirshfeld_moment_muB": 0.0, "change_in_the_work_function_eV": -1.03, "atoms_around_the_adatom_A": "Mg 0.00 0.00 0.00; Ir 0.00 1.13 -2.34; Ir -1.40 -1.14 -1.92; Ir 1.40 -1.14 -1.92; Ir -2.72 1.10 -2.35; Ir 2.72 1.10 -2.35"}, "saddle of the descent by a hop": {"energy_over_the_terrace_site_eV": 0.339, "nearest_neighbours_A": "2 Ir at 2.55", "distance_beyond_the_edge's_row_A": 0.46, "height_over_the_edge's_row_A": 2.1, "most_displaced_atom_of_the_slab": "Ir, by 0.05 Å", "adatom's_Bader_charge_e": 1.24, "adatom's_Hirshfeld_moment_muB": 0.0, "change_in_the_work_function_eV": -1.11, "adatom's_rough_share_of_the_motion_along_the_path": 0.99, "atoms_around_the_adatom_A": "Mg 0.00 0.00 0.00; Ir 1.40 0.04 -2.13; Ir -1.40 0.04 -2.13; Ir 0.00 2.23 -2.54; Ir 2.72 2.25 -2.56; Ir -2.72 2.25 -2.56; Ir 0.00 0.21 -4.36"}, "site at the step's foot": {"energy_over_the_terrace_site_eV": -1.141, "nearest_neighbours_A": "1 Ir at 2.69, 1 Ir at 2.70, 2 Ir at 2.76, 1 Ir at 2.81", "distance_beyond_the_edge's_row_A": 2.41, "height_over_the_edge's_row_A": 0.16, "most_displaced_atom_of_the_slab": "Ir, by 0.05 Å", "adatom's_Bader_charge_e": 1.53, "adatom's_Hirshfeld_moment_muB": 0.0, "change_in_the_work_function_eV": -0.47, "atoms_around_the_adatom_A": "Mg 0.00 0.00 0.00; Ir 1.38 0.22 -2.30; Ir -1.39 0.22 -2.30; Ir 1.36 2.32 -0.62; Ir -1.36 2.32 -0.62; Ir 0.00 -2.06 -1.91; Ir 0.00 2.52 -2.85; Ir 2.72 -2.06 -1.95; Ir -2.72 -2.06 -1.95"}, "saddle along the step's foot": {"energy_over_the_terrace_site_eV": -0.702, "nearest_neighbours_A": "1 Ir at 2.52, 1 Ir at 2.79, 1 Ir at 2.88, 1 Ir at 2.89", "distance_beyond_the_edge's_row_A": 2.82, "height_over_the_edge's_row_A": 0.11, "most_displaced_atom_of_the_slab": "Ir, by 0.13 Å", "adatom's_Bader_charge_e": 1.5, "adatom's_Hirshfeld_moment_muB": 0.0, "change_in_the_work_function_eV": -0.54, "adatom's_rough_share_of_the_motion_along_the_path": 0.99, "atoms_around_the_adatom_A": "Mg 0.00 0.00 0.00; Ir 0.01 0.67 -2.43; Ir 0.01 2.71 -0.66; Ir -1.36 -1.64 -1.94; Ir 1.37 -1.64 -1.94; Ir -2.72 0.63 -2.31; Ir 2.73 0.63 -2.31; Ir -2.70 2.72 -0.66; Ir 2.71 2.72 -0.66"}}, "clean_surface": {"work_function_eV": {"r²SCAN+rVV10": 5.49, "PBEsol": 5.48, "RPBE": 5.22}}, "free_atom": {"moment_muB": {"r²SCAN+rVV10": 0.0, "PBEsol": 0.0, "RPBE": 0.0}}, "run_times": ["r²SCAN+rVV10 relaxation of a bulk metal in the DFT code (1 atoms): 12 s on 8 vCPUs (AMD EPYC).", "r²SCAN+rVV10 relaxation of a clean slab (80 atoms): 1,100 s on 16 vCPUs (AMD EPYC).", "search for sites and paths on the learned potential PET-MAD-S v1.6.0 (81 atoms): 299 s on 8 vCPUs (AMD EPYC).", "r²SCAN+rVV10 single points that steer the search in the DFT code, 4 runs (81 atoms): 11 to 25 s each on one H100.", "search for sites and paths on the learned potential PET-OMAD-S v1.0.0, corrected to the DFT points so far, 3 runs (81 atoms): 94 to 206 s each on 8 vCPUs (AMD EPYC, Intel Xeon).", "r²SCAN+rVV10 points that settle a minimum, and its search for lower states, in the DFT code, 3 runs (81 atoms): 66 to 102 s each on one H100.", "r²SCAN+rVV10 points that settle a saddle, and its search for lower states, in the DFT code, 3 runs (81 atoms): 65 to 71 s each on one H100.", "r²SCAN+rVV10 single point of a clean slab, with the search for lower states, in the DFT code (80 atoms): 826 s on 16 vCPUs (AMD EPYC).", "r²SCAN+rVV10 states of a free atom in the DFT code (1 atoms): 65 s on 8 vCPUs (AMD EPYC).", "r²SCAN+rVV10 single points for the adatom's vibrations in the DFT code, 6 runs (81 atoms): 26 to 38 s each on one H100.", "PBEsol relaxation of a bulk metal in the DFT code (1 atoms): 8 s on 8 vCPUs (AMD EPYC).", "PBEsol relaxation of a clean slab, 2 runs (80 atoms): 39 to 290 s each on 16 vCPUs (AMD EPYC).", "PBEsol single point of a clean slab, with the search for lower states, in the DFT code (80 atoms): 305 s on 16 vCPUs (AMD EPYC).", "PBEsol states of a free atom in the DFT code (1 atoms): 6 s on 8 vCPUs (AMD EPYC).", "PBEsol points that settle a minimum, and its search for lower states, in the DFT code, 3 runs (81 atoms): 27 to 50 s each on one H100.", "PBEsol points that settle a saddle, and its search for lower states, in the DFT code, 3 runs (81 atoms): 32 to 50 s each on one H100.", "RPBE relaxation of a bulk metal in the DFT code (1 atoms): 9 s on 8 vCPUs (AMD EPYC).", "RPBE relaxation of a clean slab, 2 runs (80 atoms): 39 to 423 s each on 16 vCPUs (AMD EPYC).", "RPBE single point of a clean slab, with the search for lower states, in the DFT code (80 atoms): 300 s on 16 vCPUs (AMD EPYC).", "RPBE states of a free atom in the DFT code (1 atoms): 7 s on 8 vCPUs (AMD EPYC).", "RPBE points that settle a minimum, and its search for lower states, in the DFT code, 3 runs (81 atoms): 30 to 41 s each on one H100.", "RPBE points that settle a saddle, and its search for lower states, in the DFT code, 3 runs (81 atoms): 33 to 35 s each on one H100."]}